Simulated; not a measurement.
{"formula": "Ca3SiO4Br2", "space_group": "P-1", "property": "Bader charges", "method": {"name": "r²SCAN, with Bader's analysis of the density", "program": "our DFT code", "known_error": "In our tests on over 100 crystals, our DFT code's and VASP's mean charges of an element differed by 0.01 e in the median, and by about 0.3 e at most, in perchlorates, where our DFT code's match a calculation with all the electrons."}, "notes": ["Sites are numbered by element in the order of the structure's list, and are given only where an element's atoms differ by 0.05 e or more.", "A Bader charge is not an oxidation state: in a salt it's usually smaller, and in an alloy it also counts how the atoms share the space.", "Our own script averages the atoms' charges, and gives any maximum of the density on a bond between two like atoms of a non-metal or metalloid to those atoms.", "The remaining notes are on the crystal's structure and ground state.", "The gap in r²SCAN is typically 20 to 30% too narrow, by our tests."], "structure": {"cell": {"a": 5.962, "b": 7.598, "c": 8.407, "alpha": 103.02, "beta": 104.9, "gamma": 90.15}, "sites": [["Ca", "2i", 0.1231, 0.26, 0.0298], ["Ca", "2i", 0.3172, 0.9232, 0.7003], ["Ca", "2i", 0.321, 0.4252, 0.6988], ["Si", "2i", 0.3782, 0.746, 0.9876], ["O", "2i", 0.2145, 0.9142, 0.9665], ["O", "2i", 0.2169, 0.566, 0.9684], ["O", "2i", 0.3991, 0.2108, 0.8447], ["O", "2i", 0.4902, 0.7053, 0.8231], ["Br", "2i", 0.2055, 0.6011, 0.3963], ["Br", "2i", 0.2116, 0.0971, 0.3994]], "relaxed_in": "r²SCAN", "starting_structure": "a calculated one from the Materials Cloud three-dimensional crystals database, as copied in the data set Massive Atomic Diversity"}, "values": {"mean_charges_e": {"Ca": 1.61, "Si": 3.29, "O": -1.63, "Br": -0.81}, "charges_of_unlike_sites_e": {"Ca1": 1.65, "Ca2": 1.59, "Ca3": 1.59}, "mean_basin_volumes_Å3": {"Ca": 13.0, "Si": 2.8, "O": 16.2, "Br": 36.2}}, "ground_state": {"method": "r²SCAN", "program": "our DFT code", "energy_above_hull_meV_per_atom": 17, "magnetic_order": "none"}, "notes_on_the_results": {"notes": ["The remaining notes are on the crystal's structure and ground state.", "The crystal lies 17 meV per atom above another structure of this formula, one built by analogy with a form of Ca₃SiO₄Cl₂, in space group P2_1/c."]}, "run_times": {"this_property": ["Our DFT code, r²SCAN single point with Bader charges (20 atoms, 120 k-points): 15 s on 16 vCPUs (AMD EPYC)."]}}